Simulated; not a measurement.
{"formula": "LaSc7", "space_group": "Fm-3m", "property": "Bader charges", "method": {"name": "r²SCAN, with Bader's analysis of the density", "program": "our DFT code", "known_error": "In our tests on over 100 crystals, our DFT code's and VASP's mean charges of an element differed by 0.01 e in the median, and by about 0.3 e at most, in perchlorates, where our DFT code's match a calculation with all the electrons."}, "notes": ["Sites are numbered by element in the order of the structure's list, and are given only where an element's atoms differ by 0.05 e or more.", "A range is over the atoms of one site, which the magnetic order or its distortion makes unlike.", "A Bader charge is not an oxidation state: in a salt it's usually smaller, and in an alloy it also counts how the atoms share the space.", "Our own script averages the atoms' charges, and gives any maximum of the density on a bond between two like atoms of a non-metal or metalloid to those atoms.", "Electrons between the atoms, as in an electride, count as an atom's unless the density has a maximum there."], "caution": "The crystal's structure or ground state is in some doubt; see the notes after the results.", "structure": {"cell": {"a": 9.43}, "sites": [["La", "4a", 0, 0, 0], ["Sc", "4b", 0.5, 0.5, 0.5], ["Sc", "24d", 0, 0.25, 0.25]], "relaxed_in": "r²SCAN", "starting_structure": "a calculated one from the Alexandria database"}, "values": {"mean_charges_e": {"La": -1.23, "Sc": 0.18}, "charges_of_unlike_sites_e": {"Sc1": 0.08, "Sc2": {"from": 0.01, "to": 0.28}}, "mean_basin_volumes_Å3": {"La": 41.2, "Sc": 24.1}}, "ground_state": {"method": "r²SCAN", "program": "our DFT code", "energy_above_hull_meV_per_atom": 101, "magnetic_order": "antiferromagnetic"}, "notes_on_the_results": {"notes": ["The remaining notes are on the crystal's structure and ground state.", "DFT often gives a metal weak moments that the real one lacks, so this one's may not be real.", "In its magnetic order, a distortion strains the crystal by up to 1.3%, which is averaged out in the structure that is given."]}, "run_times": {"this_property": ["Our DFT code, r²SCAN single point with Bader charges (16 atoms, 216 k-points, spin-polarised): 4.1 min on 16 vCPUs (AMD EPYC)."]}}